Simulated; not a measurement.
{"formula": "Ba2Hf3O8", "space_group": "C2/m", "property": "point defect", "of": {"defect": "Nb on Hf's site", "site": ["Hf", "4h", 0, 0.2616, 0.5]}, "method": {"name": "DD-RSH-CAM supercell at one k-point, with the atoms held where r²SCAN left them after a search in PBEsol, and corrected for its size", "program": "VASP 6.6.1, with our DFT code for the band gap and the permittivities, and pydefect 0.10.1 for the correction", "known_error": "Seventeen donors' levels were 0.19 eV from measured ones on average, but the six deeper than 0.1 eV were 0.4 off and the worst 1.7."}, "notes": ["Where Nb has a partly filled d or f shell, its levels are less sure, since its structures and spins come from semilocal functionals, and a hybrid too can misplace such a shell.", "Each charge's spin was chosen at a k-point that splits degenerate levels, and in PBEsol unless another came close there, so a higher one may be the true one. Only the nearest neighbours are listed, so longer bonds may be left out.", "The remaining notes are on the crystal's structure and ground state.", "The gap in r²SCAN is typically 20 to 30% too narrow, by our tests."], "caution": "Some of these results are doubtful; see the notes after them.", "values": {"host_band_gap_eV": 7.26, "stable_charges": [1, 0, -1, -2], "transition_levels": [{"charges": "+1/0", "above_valence_band_eV": 4.58, "below_conduction_band_eV": 2.68}, {"charges": "0/-1", "above_valence_band_eV": 5.6, "below_conduction_band_eV": 1.66}, {"charges": "-1/-2", "above_valence_band_eV": 6.5, "below_conduction_band_eV": 0.77}]}, "structure": {"cell": {"a": 12.556, "b": 6.561, "c": 5.521, "beta": 110.33}, "sites": [["Ba", "4i", 0.2811, 0, 0.8343], ["Hf", "2a", 0, 0, 0], ["Hf", "4h", 0, 0.2616, 0.5], ["O", "4i", 0.0907, 0, 0.402], ["O", "4i", 0.3995, 0, 0.5268], ["O", "8j", 0.0947, 0.2153, 0.8855]], "relaxed_in": "r²SCAN", "starting_structure": "a calculated one from the Alexandria database"}, "ground_state": {"method": "r²SCAN", "program": "our DFT code", "energy_above_hull_meV_per_atom": 104, "magnetic_order": "none"}, "notes_on_the_results": {"notes": ["Charges from +1 to −3 were calculated, in a supercell of 65 atoms whose images lie 10.2 Å apart. There, at one mean-value k-point, away from Γ, VASP relaxed 22 defect structures with PBEsol, and then, with r²SCAN, the best at each charge that the defect held. A relaxation stops, often at its first step in the second functional, once it is predicted to gain under 4 meV more in the first or 8 meV in the second, and that gain is counted. One that runs out of steps may have up to 50 meV left. The size correction (after Kumagai and Oba) uses a static permittivity of 11.3 to 19.7 by axis. Of two sites it is on the one that is lowest at a charge of +1, by 0.02 eV in PBEsol. Its other charges were started only there, and on another site its levels may differ.", "VASP then ran DD-RSH-CAM on five of the defect's structures and on the perfect cell, with the atoms held. Those are the states that were stable in r²SCAN or might become so, with any other spin that lay lowest in PBEsol but that neither of the two could hold, and the hybrid hasn't tested any other charge. The valence-band top is the perfect cell's highest level, moved by r²SCAN's step from its k-point to the true top, and the gap of 7.3 eV is DD-RSH-CAM's by our DFT code. These values leave out spin–orbit coupling, which hardly changes the ground state's gap. DD-RSH-CAM's share of exact exchange falls from 100% at short range to 28% at long range, which is the inverse of the crystal's electronic permittivity, and is half way between at 0.3 Å. Where a band edge is made of d levels whose shell isn't full, DD-RSH-CAM's gap can be far too wide: by 1 to 3 eV in the monoxides from MnO to NiO (Liu et al., 2020, J. Phys.: Condens. Matter 32, 015502). In our tests it is 0.7 eV too wide in TiO₂, whose shell is empty, and in LiCoO₂, whose cobalt has no moment, it is 6.5 eV where HSE06 gives 4.2.", "As the Fermi level rises through the gap, the defect's charge goes from +1 to 0, then −1, then −2. (+1/0) lies 4.58 eV above the valence-band top and 2.68 eV below the conduction-band bottom. (0/−1) lies 5.60 eV above the valence-band top and 1.66 eV below the conduction-band bottom. (−1/−2) lies 6.50 eV above the valence-band top and 0.77 eV below the conduction-band bottom.", "Counting from the valence-band top, the study from r²SCAN's energies, in HSE06's gap of 5.7 eV, has (+1/0) at 3.82 eV; (0/−1) at 4.66 eV; (−1/−2) at 5.34 eV. That puts (+1/0) 1.88 eV, (0/−1) 1.05 eV and (−1/−2) 0.36 eV below HSE06's conduction-band bottom.", "At a charge of +1, it has 6 O at 1.95 to 2.19 Å, where Hf had 6 O at 2.05 to 2.23 Å. At a charge of 0, with one unpaired electron and 87% of the atoms' spin on one Nb, it has 6 O at 1.99 to 2.34 Å, where Hf had 6 O at 2.05 to 2.23 Å. At a charge of −1, with two unpaired electrons and 93% of the atoms' spin on one Nb, it has 6 O at 2.12 to 2.37 Å, where Hf had 6 O at 2.05 to 2.23 Å. At a charge of −2, with three unpaired electrons and 90% of the atoms' spin on one Nb, it has 6 O at 2.25 to 2.38 Å, where Hf had 6 O at 2.05 to 2.23 Å.", "In the study in r²SCAN, the last electron at a charge of −2 is bound hardly more deeply, if at all, than one that traps itself in the perfect crystal, which gains 0.40 eV with its self-interaction avoided. So it may belong or pass to the host, and that charge may not be stable."]}, "run_times": {"this_property": ["Our DFT code, r²SCAN DFPT permittivity and Born charges with their ground state (13 atoms, 48 k-points, further k-points of its own for the field's response): 50 s on 4 vCPUs (Intel Xeon Platinum 8488C).", "Our DFT code, RPA@r²SCAN dielectric matrix at one q-point with its ground state (13 atoms, 4 k-points, 890 empty bands, 150 eV screening cutoff): 35 s on 16 vCPUs (Intel Xeon).", "Our DFT code, DD-RSH-CAM single point (13 atoms, 30 k-points): 53 s on 16 vCPUs (Intel Xeon).", "Our DFT code, DD-RSH-CAM's screened stand-in single point with band energies (13 atoms, 30 k-points, bands at 5 k-points): 2.1 min on 16 vCPUs (Intel Xeon).", "Our DFT code, r²SCAN single point (13 atoms, 48 k-points): 9 s on 4 vCPUs (Intel Xeon Platinum 8375C).", "Our DFT code, HSE06 single point with band energies (13 atoms, 30 k-points, bands at 5 k-points): 1.7 min on 16 vCPUs (Intel Xeon).", "Our DFT code, r²SCAN single point with band energies (13 atoms, 100 k-points, bands at 4 k-points): 18 s on 4 vCPUs (Intel Xeon).", "Our DFT code, r²SCAN DFPT Γ-point phonons, permittivity and Born charges with their ground state (13 atoms, 48 k-points, further k-points of its own for the field's response): 4 s on one H100 GPU.", "pydefect, finite-size charge corrections, 28 runs: 2 to 3 s each on 4 vCPUs (Intel Xeon), summing to 61 s.", "Its runs, timed or not, include those on the perfect crystal, and the semilocal search for the defect's structures."]}}